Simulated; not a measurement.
{"fragment": "C2H4", "formula": "C2H4", "face": "θ-CuAl₂(101)", "about": "Part of a network of reactions for the thermal atomic layer deposition of CuAl2 on itself. The slab was cut from the crystal at rev-vdW-DF2's lattice (a = 6.044, c = 4.870 Å), and is 6.3 Å thick, with its lowest 42% of atoms held and Al and Cu outermost. In rev-vdW-DF2 its surface energy is 20% above that of the lowest face that was tried, (001), at chemical potentials midway between those of the film's equilibria with its two neighbouring solids. In rev-vdW-DF2's tests of this slab with Cl, CO and an adatom, a finer k-mesh than the energies' moved an energy of adsorption by up to 0.03 eV (2.5%), a wider cell (where the site was the same) by 0.01 eV (1.1%), and more held layers by 0.11 eV (10.4%), where the percentages are of those energies' mean size. By rev-vdW-DF2's static energies this ending would take up more Al even at the film's Al-poor limit, so a lone fragment here binds to a face that would probably be partly covered. The film is taken to be this form of the crystal, though it may grow in another, or be amorphous.", "method": "Plane-wave PAW DFT. rev-vdW-DF2 made the structures and vibrations, from starts that learned potentials proposed, and r²SCAN+rVV10, optB88-vdW and RPBE are single points on those structures. optB88-vdW is close kin to rev-vdW-DF2, so their agreement shows little, and RPBE has no dispersion, so it binds large fragments too weakly. A star marks what is adsorbed. Each fragment is alone in its cell on a clean face, where a film that grows is crowded and rough. Energies are electronic, with no zero-point energy unless they say so. The slab is Al48Cu24, with its lowest 30 atoms held, in a cell of 1.41 nm² by 22.5 Å, with a dipole correction. Its k-mesh is 2×2 shifted for structures and 3×3 shifted for energies, which are extrapolated from a Gaussian smearing of 0.2 eV. Each energy had a search for lower electronic states. rev-vdW-DF2's also tested for a magnet, and the other methods have spin only where it found one. Free molecules and solids were relaxed in rev-vdW-DF2 too, in cells and meshes of their own, and each method has one cutoff for them and the slab. Atoms count as bonded within 1.22 times the sum of their covalent radii plus 0.1 Å, and hollows of different stacking aren't told apart. Wavenumbers are with the slab held still, so by the reduced mass the stretch of a bond to one of its atoms is too low, by up to about half where that atom is much the lighter.", "search": "The learned potential PET-MAD relaxed 40 starts, which were made by docking it at random sites. It then tried 16 changes to the lowest. Another learned potential relaxed 96 more starts. DFT relaxed 5 of the proposed structures.", "known_errors": ["Against 9 binding energies of H, O and small molecules on Ru, Rh and Ir, derived from measurements, the mean absolute error was 0.33 eV (29% of the mean size) in rev-vdW-DF2, 0.49 (43%) in r²SCAN+rVV10, 0.33 (29%) in optB88-vdW and 0.29 (25%) in RPBE. In rev-vdW-DF2, all of them were too strong. RPBE's error is mostly that of NH₃ and two alkanes, which it binds too weakly or not at all. In rev-vdW-DF2, 7 differences between them of over 0.2 eV (0.61 on average) were 25% off, and 100% had the right sign. So rev-vdW-DF2 missed our pass mark (0.2 eV and 25%, with differences under 50% off and 85% right in sign). Trends between faces are barely tested. No measured case had a halogen, a precursor or a large ligand, or was on Mo or a compound.", "A random 75 early fragments were searched again, about three times as hard and from another seed. In rev-vdW-DF2 that found a state over 0.1 eV lower (3% of a mean formation energy) in 6 of them, by at most 0.8 eV. The larger ones among them had had about 50 to 65 starts on PET-MAD, where later ones have 112."], "adsorption_energy_eV": {"reaction": "C2H4(g) → C2H4*", "rev-vdW-DF2": -0.51, "r²SCAN+rVV10": -0.61, "optB88-vdW": -0.55, "RPBE": 0.09, "range": "0.70 eV, 159% of their mean size (0.10 eV without RPBE)", "signs": "differ, but only by RPBE's"}, "formation_energy_eV": {"reaction": "2 CH4(g) → C2H4* + 2 H2(g)", "rev-vdW-DF2": 1.85, "r²SCAN+rVV10": 2.01, "optB88-vdW": 1.76, "RPBE": 2.52, "range": "0.76 eV, 37% of their mean size (0.25 eV without RPBE)", "signs": "agree"}, "desorption": {"about": "Whole, by detailed balance with an ideal gas, assuming that every collision sticks with no barrier, on 15 sites a nm². It may react sooner. The adsorbate's atoms vibrate harmonically on a rigid slab, with imaginary modes and those under 50 cm⁻¹ raised to that, which understates the entropy of what is loosely bound.", "°C": [200, 300, 400], "rev-vdW-DF2_zero_point_change_on_adsorbing_eV": 0.01, "free_energy_of_adsorption_at_10_Pa_eV": {"rev-vdW-DF2": [0.68, 0.92, 1.16], "r²SCAN+rVV10": [0.57, 0.82, 1.06], "optB88-vdW": [0.63, 0.87, 1.12]}, "log10_rate_constant_per_s": {"rev-vdW-DF2": [11.4, 12.2, 12.8], "r²SCAN+rVV10": [10.3, 11.4, 12.1], "optB88-vdW": [10.9, 11.8, 12.5], "range": [1.1, 0.8, 0.7]}, "unbound_at_this_structure_or_too_weakly_bound_for_a_rate_in": ["RPBE"]}, "in_rev-vdW-DF2": {"bonded": "C to 1 Al (×2)", "bonds_to_the_slab_Å": {"C1–Al(s)": [2.03], "C4–Al(s)": [2.05]}, "own_bonds_Å": {"C1–H2": 1.11, "C1–H3": 1.1, "C1–C4": 1.53, "C4–H5": 1.1, "C4–H6": 1.1}, "bader_charge_e": -1.27, "bader_charges_e": {"C1": -0.65, "H2": -0.01, "H3": 0.01, "C4": -0.61, "H5": -0.01, "H6": -0.01}, "work_function_eV": {"clean": 4.6, "with_it": 4.54}, "largest_move_of_a_slab_atom_Å": 0.48, "wavenumbers_cm-1": "86 122 211 392 440 535 582 928 936 981 1078 1186 1369 1375 2876 2901 2923 2957", "poses_and_their_eV_above_it_on_the_structures_mesh": [["C to 1 Al (×2)", 0.0], ["C to 1 Al; C to 1 Al and 1 Cu", 0.03], ["C to 1 Al; C to 1 Al and 1 Cu", 0.09], ["C to 1 Cu; C to 1 Al", 0.12], ["C to 1 Al and 1 Cu; C to 1 Al", 0.2]], "structure_Å": "C1 0.00 0.00 1.68; H2 -0.25 -1.07 1.85; H3 -0.49 0.55 2.50; C4 1.52 0.21 1.63; H5 1.78 1.23 1.94; H6 2.05 -0.48 2.31; Al(s) -0.93 0.61 -0.02; Al(s) 2.34 0.04 -0.23"}, "run_times": ["a search for a fragment's poses with the learned potential PET-MAD (78 atoms): 119 s on 16 vCPUs (AMD EPYC).", "relaxations with a learned potential, and not DFT (78 atoms): 13 s on one shared H100.", "rev-vdW-DF2 relaxation of a slab, 6 runs (72 to 78 atoms): 49 to 291 s each on 16 vCPUs (AMD EPYC, Intel Xeon).", "rev-vdW-DF2 single point on a slab, with a search for lower electronic states, 4 runs (72 to 78 atoms): 18 to 296 s each on 16 vCPUs (AMD EPYC, Intel Xeon).", "r²SCAN+rVV10 single point on a slab, with a search for lower electronic states, 2 runs (72 to 78 atoms): 152 to 236 s each on 16 vCPUs (Intel Xeon).", "optB88-vdW single point on a slab, with a search for lower electronic states, 2 runs (72 to 78 atoms): 28 to 107 s each on 16 vCPUs (AMD EPYC, Intel Xeon).", "RPBE single point on a slab, with a search for lower electronic states, 2 runs (72 to 78 atoms): 21 to 107 s each on 16 vCPUs (AMD EPYC, Intel Xeon).", "rev-vdW-DF2 force constants of an adsorbate by finite differences in the DFT code (78 atoms): 847 s on 16 vCPUs (Intel Xeon)."]}